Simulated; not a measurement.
{"formula": "Sc2TaCo5B2", "space_group": "P4/mbm", "property": "magnetic ground state among collinear orders", "method": {"name": "r²SCAN", "program": "dft", "known_error": "On metals of V to Ni other than oxides and halides in our tests, it told rightly whether a magnet has a net moment or is an antiferromagnet in 82 of 96, made strong magnets' net moments 14% too large on average, and gave moments to 13 of 22 that have no magnetic order. Its competing phases and elements may have used any of our builds. Put on one zero, their energies agreed within 0.13 meV per atom in nine of ten, but about one magnetic run in fifty ended in another state."}, "notes": ["The moments are spins alone, and a site's is that within a sphere whose radius is about 0.4 of its atom's shortest bond.", "A label such as Co1 counts that element's sites, in the structure's order.", "The values with spin–orbit coupling rest on a further run, with no atom moved and the spins started along c. All the others leave it out.", "The polarisation is averaged over about 0.1 eV.", "Moments that are too large can reverse the polarisation's sign, as they do in iron.", "r²SCAN puts the magnetic metals Cr, Fe and Co too low in energy beside many of their compounds, so one that has been made can seem unstable, most of all where that element is among its competing phases.", "In our tests r²SCAN made most magnetic metals' net moments too large, a few by over half. A weak moment can be several times too large, and even a large one may not be real."], "caution": "Some of these results are doubtful; see the notes after them.", "structure": {"cell": {"a": 8.845, "c": 3.001}, "sites": [["Sc", "4g", 0.1757, 0.6757, 0], ["Ta", "2a", 0, 0, 0], ["Co", "2c", 0, 0.5, 0.5], ["Co", "8j", 0.0686, 0.2248, 0.5], ["B", "4g", 0.3819, 0.8819, 0]], "relaxed_in": "r²SCAN", "starting_structure": "a calculated one from the Alexandria database"}, "values": {"magnetic_order": "ferrimagnetic", "kind_of_order_is_decided_in_this_method": false, "net_moment_μB_per_formula_unit": 1.14, "magnetisation_T": 0.11, "site_moments_μB": {"Sc": [-0.08, -0.11], "Ta": [0.0, -0.11], "Co1": [0.76, -0.73], "Co2": [0.85, -0.72], "B": -0.02}, "spin_polarisation_at_fermi_level_percent": 39, "with_spin_orbit": {"sizes_of_spin_moments_μB": {"Co": {"from": 0.73, "to": 0.86}}, "net_spin_moment_μB_per_formula_unit": 1.08}, "without_it_on_the_same_k_points": {"sizes_of_spin_moments_μB": {"Co": {"from": 0.73, "to": 0.86}}, "net_spin_moment_μB_per_formula_unit": 1.07}, "list_of_orders": [{"order": "parallel spins", "energy_meV_per_magnetic_atom": 0}, {"order": "spins opposed in half of the Co1–Co2 pairs at 2.52 Å", "energy_meV_per_magnetic_atom": 1.1}, {"order": "spins opposed in 1/4 of the Co1–Co2 pairs at 2.52 Å", "energy_meV_per_magnetic_atom": 2.0}, {"order": "spins opposed in 1/8 of the Co1–Co2 pairs at 2.52 Å", "energy_meV_per_magnetic_atom": 2.2}, {"order": "spins opposed in all of the Co1–Co2 pairs at 2.52 Å", "energy_meV_per_magnetic_atom": 3.6}, {"order": "the ground state's order (spins opposed in 3/4 of the Co1–Co2 pairs at 2.52 Å)", "energy_meV_per_magnetic_atom": 4.5}]}, "ground_state": {"method": "r²SCAN", "program": "dft", "energy_above_hull_meV_per_atom": 27}, "notes_on_the_results": {"notes": ["By their coarse meshes of k-points, the list's energies can be several meV off.", "The magnetic order is undecided, since the lowest states are too close to rank with confidence. One of them has a net moment of 0.8 μB per formula unit, and the values are for another. Spins are opposed in 3/4 of the Co1–Co2 pairs at 2.51 Å and in half of the Co2–Co2 pairs at 2.58 Å.", "This is the lowest state found from 80 collinear starts. The list's distances and energies, per Co, are from rougher runs with fewer k-points, on the structure relaxed from parallel spins. With the two compared states relaxed and with the full k-points, this state lies 1.2 meV per Co below parallel spins. The list leaves out further states, from +2.4 up.", "In its magnetic order, a distortion strains the crystal by up to 0.8% and shifts atoms by up to 0.03 Å, which is averaged out in the structure that is given."]}}